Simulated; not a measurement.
{"formula": "BaIn2Te2S2", "space_group": "Cccm", "property": "surface energy and band edges", "of": {"face": "(0 1 0)", "termination": "half a plane of Ba, with S at 1.04 Å beneath it as cut"}, "method": {"name": "r²SCAN+rVV10 on a slab, with HSE06 for the band edges that are marked so", "program": "dft", "known_error": "In our tests on ten faces, ionisation energies were on average 0.4 eV off in HSE06 and 0.8 in r²SCAN, and up to 1.1 and 1.7 too low (MgO), and seven faces' affinities 0.3 and 0.4 eV off on average, and up to 0.9 and 1.2; the surface energy is untested."}, "notes": ["The cut leaves half of one plane on each side, and a face that ends in a whole plane can have very different values.", "The cut breaks 5.0 Ba–S (3.41 Å) and 5.0 Ba–Te (3.49 Å) bonds per nm², for the two new faces together.", "The slab is bare and stoichiometric. A learned potential (PET-OMat) chose its cut and starting positions, from which r²SCAN+rVV10 relaxed it, with its middle held. A reconstruction may have been missed.", "The values leave out spin–orbit coupling.", "The remaining notes are on the crystal's structure and ground state.", "The gap in r²SCAN+rVV10 is typically 20 to 30% too narrow, by our tests."], "values": {"surface_energy_J_per_m2": 0.49, "ionisation_energy_eV": 4.08, "electron_affinity_eV": 2.07, "ionisation_energy_hse06_eV": 4.37, "electron_affinity_hse06_eV": 1.86, "gap_at_face_eV": 2.01, "tensile_surface_stress_averaged_over_directions_N_per_m": -0.2, "outer_atoms_move_out_from_slab_middle_A": {"Ba": -0.43}}, "structure": {"cell": {"a": 6.949, "b": 11.672, "c": 11.505}, "sites": [["Ba", "4a", 0, 0, 0.25], ["In", "8l", 0.015, 0.2716, 0], ["Te", "8k", 0.25, 0.25, 0.3182], ["S", "8l", 0.2159, 0.0892, 0]], "relaxed_in": "r²SCAN+rVV10", "starting_structure": "a calculated one, made by putting other elements into a structure from the Materials Project or the Crystallography Open Database and relaxing it with the learned potential PET-OMat", "slab": {"atoms": 42, "thickness_A": 17.5, "surface_cell": {"a": 6.95, "b": 11.5, "gamma": 90.0}}}, "ground_state": {"method": "r²SCAN+rVV10", "program": "dft", "energy_above_hull_meV_per_atom": 46, "magnetic_order": "none"}, "run_times": {"this_property": ["The learned potential PET-OMat, first guess at the structure, which DFT may not use (14 atoms): 10 s on 4 vCPUs (Intel Xeon).", "The learned potential PET-OMat, screening and relaxations of candidate slabs, 3 runs (at most 128 atoms): from 42 s (1 face) to 7.0 min (12 faces) on 16 vCPUs (AMD EPYC), summing to 8.7 min.", "r²SCAN+rVV10 relaxation in a fixed cell, 6 runs (cell with vacuum): from 20 s (28 atoms, 6 k-points, 4 steps) to 51 s (56 atoms, 6 k-points, 5 steps) on 16 vCPUs (AMD EPYC), summing to 3.2 min.", "r²SCAN+rVV10 single point, 9 runs: from 8 s (28 atoms, 18 k-points) to 61 s (70 atoms, 6 k-points, cell with vacuum) on 16 vCPUs, summing to 4.0 min.", "r²SCAN+rVV10 single point, 4 runs: from 15 s (14 atoms, 36 k-points) to 39 s (28 atoms, 4 k-points, cell with vacuum) on 4 vCPUs (AMD EPYC), summing to 91 s.", "r²SCAN+rVV10 single point with band energies, 3 runs (6 k-points, cell with vacuum): from 44 s (42 atoms, bands at 17 k-points) to 1.7 min (70 atoms, bands at 14 k-points) on 16 vCPUs (AMD EPYC), summing to 3.9 min.", "r²SCAN+rVV10 single point with band energies, 2 runs (14 atoms, bands at 1 k-point): 10 s (18 k-points) and 12 s (24 k-points) on 4 vCPUs (AMD EPYC).", "HSE06 single point with band energies (14 atoms, 24 k-points, bands at 2 k-points): 35 s on 16 vCPUs (Intel Xeon).", "HSE06 single point, 3 runs (cell with vacuum): from 35 s (28 atoms, 4 k-points) to 60 s (42 atoms, 2 k-points) on 16 vCPUs (AMD EPYC), summing to 2.4 min.", "Together these used 6.2 vCPU-hours.", "These runs were for 3 cuts of its faces together."]}}